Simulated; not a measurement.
{"what": "Modifying a surface, as before an etch: added I, on bare 4H-SiC(11-20)", "coverage": "8 I atoms in the cell, which is 7.5 per nm², or 4 for each (1×1) cell of the unreconstructed face", "series": "The coverage changes, through 2, 4, 8 and 12 in the cell.", "method": "Plane-wave PAW DFT in our DFT code, with a smooth cutoff centred on 570 eV, a Γ-centred 3×3 mesh, a dipole correction, and Gaussian smearing of 0.02 eV, extrapolated to zero. Slabs and gases were relaxed in r²SCAN+rVV10. RPBE, rev-vdW-DF2 and HSE06 are single points on the r²SCAN+rVV10 structures and lattice, and of those only rev-vdW-DF2 has dispersion. The cell keeps the untreated lattice, so a modified layer can be strained. Energies have no zero-point, thermal or spin–orbit terms, and none is a barrier. Each slab's energy had a search for lower electronic states, spin-polarised ones included (a lighter one in HSE06). Each gas is the lowest of a few shapes, in each functional's own lowest spin, which needn't be the measured ground state.", "starting_surface": "C₅₆Si₅₆, over 107.2 Å². The slab was cut from the bulk crystal, with 7 atomic layers and a bare, relaxed back. The lowest 3 are held. The best arrangements from annealing with the learned potential PET-MAD-S were at most 0.01 eV lower in DFT.", "search": "Basin hopping with short anneals, on the learned potentials PET-MAD-XS and PET-MAD-S (1.6), which have no spin, tried 6,119 structures, with the added atoms on the surface, in its bonds and beneath it. The lowest structures at a neighbouring coverage (after a further search) and with other added elements were also tried here, first on a learned potential. The surface's own atoms could move, but none was added or lost. A structure didn't count if a molecule had come off, if two like added atoms had bonded, if one lay among the held atoms, or if it stood over 6 Å above the starting top. DFT calculated 16 of them and relaxed 10, with PET-MAD-S choosing the optimiser's steps. DFT ranked them without spin, apart from the few that had a search for lower states, and then tried 8 of the others again with spin. The lowest in this cell needn't be the real surface's form, nor one that it can reach.", "known_errors": "This kind's check against measurements passed for structures, and missed for energies and levels. In r²SCAN+rVV10, 25 bond lengths of adatoms on metals, Si and Ge were off by a mean 1.3% (0.03 Å), and the commonest site was right in all 30 layers, though for I on Ni(100) the lowest structure was a rebuilt one, and not the measured overlayer. It overbound H, O, Cl and I on metals by a mean 12% of the bond to the free atom (0.41 eV in 14 cases, against a mark of 8%), and by 28% in the four with a halogen. On those 14, rev-vdW-DF2 erred by 12% and RPBE by 5%. They take the lowest calculated coverage, which can be below the measured one. In r²SCAN+rVV10, eight changes of a work function, ionisation energy or electron affinity were off by a mean 38% (0.51 eV, against a mark of 25%), and 11 of 12 measured signs were right. The largest error was 87% (2.6 eV), for O on diamond, where the search found a rebuilt layer that the real surface needn't have. No binding energy was checked on a semiconductor. Against nine measured enthalpies of reactions among main-group gases, the bare electronic energies were off by a mean 2% (0.16 eV) in r²SCAN+rVV10, 8% in RPBE, 5% in rev-vdW-DF2 and 2% in HSE06. Against four of tungsten's fluorides, which also lack spin–orbit coupling, r²SCAN+rVV10 overbound by a mean 7% (0.9 eV). Removal energies haven't been checked against measurements, and aren't etch rates. They can jump by several eV between coverages, with how well the hole heals. Of about 1,600 whose remaining atoms another calculation also reached, a fifth were over 10% lower with the rest in its lowest known form. RPBE's removal energies can be far below the others'. In one test each on Si, TiN and HfO₂, relaxing the slabs in RPBE at its own volume raised them by 1, 5 and 19% (up to 0.65 eV), which closed under a fifth of that difference. A second search, twice as hard and from another seed, ended over 0.05 eV a cell above or below the first in 3 of 78 plain overlayers, and in 33 of 76 rebuilt layers. Those 33 differed by a median 3% of the mean reaction energy (0.04 eV), and four by over 10%. On the same structures and one k-point, VASP differed from our DFT code by a mean 0.7% in both 173 reaction energies (0.01 eV) and 100 removal energies (0.03 eV).", "lowest_structure_in_r²SCAN+rVV10": "The added atoms lie on the surface, and break none of its back bonds.", "reaction_energies_eV (negative is downhill)": [{"reaction": "1/2 I₂(g) → I(surface)", "mean_from_the_starting_surface": {"r²SCAN+rVV10": -1.18, "RPBE": -0.51, "rev-vdW-DF2": -1.12, "HSE06": -0.85}, "methods_on_its_sign": "they agree", "mean_from_4_to_8_in_the_cell": {"r²SCAN+rVV10": -0.79, "RPBE": -0.07, "rev-vdW-DF2": -0.75, "HSE06": -0.44}}, {"reaction": "I(g) → I(surface)", "mean_from_the_starting_surface": {"r²SCAN+rVV10": -2.23, "RPBE": -1.5, "rev-vdW-DF2": -2.24, "HSE06": -1.89}, "methods_on_its_sign": "they agree"}, {"reaction": "HI(g) → I(surface) + 1/2 H₂(g)", "mean_from_the_starting_surface": {"r²SCAN+rVV10": -1.13, "RPBE": -0.47, "rev-vdW-DF2": -1.11, "HSE06": -0.77}, "methods_on_its_sign": "they agree"}], "taking_off_an_atom": {"about": "The energy to take one atom of the surface into the gas, alone or with ligands from within 5 Å. PET-MAD-S ranked up to 12 unlike atoms that have enough within that reach, mostly with only their own and the nearest others, and DFT relaxed what the easiest of those left behind. That had no further search, so each value is an upper bound on its reaction's energy in this cell. A lone atom was taken from a modified site. Bonds and moves are net changes, since a like atom can drop into the hole. Only these products were tried.", "from_this_surface": [{"leaves_as": "SiI(g)", "its_unpaired_electrons_in_r²SCAN+rVV10": 1, "energy_eV": {"r²SCAN+rVV10": 6.68, "RPBE": 4.92, "rev-vdW-DF2": 6.3, "HSE06": 6.17}, "methods_on_the_sign": "they agree", "bonds_cut": {"C–Si": 3, "C–I": 1}, "net_bonds_gained_by_the_rest": {"C–C": 1, "C–I": 1, "Si–I": -1}, "its_ligands": "It had 1 of its 1 ligand already.", "atoms_tried": 7, "largest_move_of_the_rest_Å": 1.74}, {"leaves_as": "SiI₄(g)", "its_unpaired_electrons_in_r²SCAN+rVV10": 0, "energy_eV": {"r²SCAN+rVV10": 3.29, "RPBE": 0.04, "rev-vdW-DF2": 3.03, "HSE06": 2.01}, "methods_on_the_sign": "they agree", "bonds_cut": {"C–Si": 3, "Si–I": 3, "C–I": 1}, "net_bonds_gained_by_the_rest": {"Si–Si": 1, "C–C": 2, "C–Si": -2, "Si–I": -1, "C–I": -1}, "its_ligands": "It had 1 of its 4 ligands, and took 3 from other atoms.", "atoms_tried": 4, "largest_move_of_the_rest_Å": 2.05}, {"leaves_as": "CI₄(g)", "its_unpaired_electrons_in_r²SCAN+rVV10": 0, "energy_eV": {"r²SCAN+rVV10": 5.52, "RPBE": 2.28, "rev-vdW-DF2": 4.97, "HSE06": 4.24}, "methods_on_the_sign": "they agree", "bonds_cut": {"C–Si": 3, "C–I": 2, "Si–I": 4}, "net_bonds_gained_by_the_rest": {"Si–Si": 2, "Si–I": -1}, "its_ligands": "It had 1 of its 4 ligands, but by the net change it left 1 of those behind, and took 4 from other atoms.", "atoms_tried": 4, "largest_move_of_the_rest_Å": 1.03}], "from_the_starting_surface": [{"leaves_as": "Si(g)", "its_unpaired_electrons_in_r²SCAN+rVV10": 2, "energy_eV": {"r²SCAN+rVV10": 7.31, "RPBE": 6.17, "rev-vdW-DF2": 6.78, "HSE06": 7.17}, "methods_on_the_sign": "they agree", "bonds_cut": {"C–Si": 3}, "net_bonds_gained_by_the_rest": {"C–C": 2, "C–Si": -2}, "atoms_tried": 3, "largest_move_of_the_rest_Å": 2.42, "with_the_rest_in_its_lowest_known_form": {"about": "Another calculation reached a lower structure of the remaining atoms, by taking SiS off the surface with added S (1 in the cell). Getting there from this one may take several hops, which weren't calculated.", "energy_eV": {"r²SCAN+rVV10": 7.08, "RPBE": 5.91, "rev-vdW-DF2": 6.54, "HSE06": 6.98}}}]}, "the_modified_layer": {"about": "All in r²SCAN+rVV10, as means over each group. For the surface's own atoms, two numbers are the values before and after the modification. Bonds are judged by distance. A back bond joins two of the starting surface's atoms, other than H and terminal groups, and counts as broken once it's 25% longer or another atom has gone into it. ICOHP (more negative for a stronger covalent bond, and not a bond energy) and the bond order ICOBI come from our DFT code's own, still provisional projection, and compare only between bonds of the same elements. Bader's charges are left out where their basins are in doubt. Löwdin's depend on the projection, and show only trends.", "added_atoms": [{"atoms": "4 I, bonded to 1 Si", "height_over_those_Å": 2.45, "Bader_charge_e": -0.5, "Löwdin_charge_e": -0.2, "I–Si": {"length_Å": 2.635, "range_Å": [2.58, 2.69], "ICOHP_eV": -4.05, "ICOBI": 0.72}}, {"atoms": "4 I, bonded to 1 C and 1 Si", "height_over_those_Å": 1.74, "Bader_charge_e": 0.08, "Löwdin_charge_e": 0.47, "I–Si": {"length_Å": 2.661, "range_Å": [2.57, 2.75], "ICOHP_eV": -3.35, "ICOBI": 0.55}, "I–C": {"length_Å": 2.238, "ICOHP_eV": -4.24, "ICOBI": 0.82}}], "lowest_and_highest_added_atom_over_the_starting_top_Å": [1.59, 2.57], "mean_distance_to_the_nearest_like_added_atom_Å": {"I": 3.47}, "the_surface's_atoms": [{"atoms": "4 C, bonded to 1 I of the added atoms", "rise_Å": -0.04, "Bader_charge_e": [-2.78, -2.21], "change_of_Löwdin_charge_e": 0.21, "back_bonds_an_atom": {"before": 3.0, "kept": 3.0}, "kept_back_bonds": {"to": "Si", "length_Å": [1.799, 1.891], "ICOHP_eV": [-8.53, -7.13], "ICOBI": [1.011, 0.82]}}, {"atoms": "8 Si, bonded to 1 I of the added atoms", "rise_Å": 0.18, "Bader_charge_e": [2.75, 2.66], "change_of_Löwdin_charge_e": -0.2, "back_bonds_an_atom": {"before": 3.0, "kept": 3.0}, "kept_back_bonds": {"to": "C", "length_Å": [1.792, 1.845], "ICOHP_eV": [-8.54, -7.63], "ICOBI": [1.036, 0.907]}}], "broken_back_bonds_in_the_cell": 0}, "levels_eV": {"about": "The edges are the highest filled and lowest empty levels on the mesh, from the vacuum over the top face. The whole slab's are often states of its untreated back, so the upper half's take only levels with a third or more of their weight above about the starting slab's middle, and can jump by 1 eV or more as a level crosses that share. They are a thin slab's, which may be surface states, and aren't the bulk's ionisation energy or electron affinity.", "edges": {"r²SCAN+rVV10": {"before": {"whole_slab": [-5.64, -4.63], "upper_half": [-5.64, -4.63]}, "after": {"whole_slab": [-5.12, -4.26], "upper_half": [-5.12, -3.6]}}, "HSE06": {"before": {"whole_slab": [-5.95, -4.39], "upper_half": [-5.95, -4.39]}, "after": {"whole_slab": [-5.48, -4.07], "upper_half": [-5.48, -3.29]}}}, "rise_of_the_vacuum_level_over_the_held_atoms'_potential": {"r²SCAN+rVV10": -0.22, "RPBE": -0.25, "rev-vdW-DF2": -0.3, "HSE06": -0.17}}, "other_structures": {"others_that_r²SCAN+rVV10_relaxed_to_within_0.01_to_0.2_eV_a_cell": 4, "some_with_other_sites_or_bonds (which needn't be the next lowest)": [{"r²SCAN+rVV10_energy_above_this_one_eV_a_cell": 0.01, "added_atoms": "6 I bonded to 1 Si; 2 I bonded to 1 C and 1 Si. Broken bonds of the surface's own: 0."}, {"r²SCAN+rVV10_energy_above_this_one_eV_a_cell": 0.73, "added_atoms": "5 I bonded to 1 Si; 2 I bonded to 1 C and 1 Si; 1 I bonded to 2 Si. Broken bonds of the surface's own: 1."}, {"r²SCAN+rVV10_energy_above_this_one_eV_a_cell": 0.76, "added_atoms": "4 I bonded to 1 Si; 3 I bonded to 1 C and 1 Si; 1 I bonded to 2 Si. Broken bonds of the surface's own: 1."}]}, "structure": {"about": "Relaxed in r²SCAN+rVV10, in Cartesian Å, and without its 64 deepest atoms.", "cell": [[10.652, 0.0, 0.0], [0.0, 10.068, 0.0], [0.0, 0.0, 29.0]], "added": ["I 5.95 10.01 13.86", "I 10.03 4.98 13.86", "I 1.97 8.63 13.77", "I 3.37 3.59 13.77", "I 0.62 1.71 12.90", "I 4.71 6.75 12.90", "I 9.07 8.20 12.88", "I 6.92 3.17 12.88"], "others": ["Si 5.23 10.00 11.38", "Si 0.10 4.97 11.38", "Si 1.64 7.52 11.34", "Si 3.69 2.48 11.34", "C 5.41 8.12 11.26", "C 10.57 3.09 11.26", "C 10.55 8.31 11.24", "C 5.43 3.27 11.24", "C 3.64 0.71 11.23", "C 1.70 5.75 11.23", "C 7.13 5.72 11.07", "C 8.86 0.69 11.07", "Si 5.48 5.12 11.06", "Si 10.51 0.08 11.06", "Si 7.15 7.46 11.06", "Si 8.84 2.42 11.06", "C 2.65 8.21 9.85", "C 2.68 3.18 9.85", "Si 2.71 0.04 9.81", "Si 2.62 5.07 9.81", "C 9.78 5.62 9.80", "C 6.20 0.59 9.80", "Si 4.41 7.54 9.73", "Si 0.92 2.50 9.73", "Si 9.75 7.52 9.70", "Si 6.23 2.49 9.70", "Si 8.01 5.04 9.68", "Si 7.98 0.01 9.68", "C 4.40 5.67 9.68", "C 0.93 0.63 9.68", "C 8.01 8.20 9.63", "C 7.97 3.16 9.63", "Si 1.79 7.54 8.24", "Si 3.54 2.51 8.24", "Si 0.03 5.03 8.22", "Si 5.30 10.06 8.22", "C 1.79 5.65 8.20", "C 3.54 0.62 8.20", "C 5.31 8.18 8.20", "C 0.02 3.14 8.20", "C 0.01 8.17 8.19", "C 5.32 3.14 8.19", "Si 0.00 10.06 8.16", "Si 5.33 5.03 8.16", "Si 7.09 7.53 8.14", "Si 8.89 2.50 8.14", "C 7.11 5.65 8.13", "C 8.88 0.61 8.13"]}, "run_times": ["r²SCAN+rVV10 relaxation of the starting surface in our DFT code, with other functionals' single points (112 atoms): 855 s on 16 vCPUs (Intel Xeon).", "r²SCAN+rVV10 relaxations of a gas in our DFT code, with other functionals' single points, 8 runs (1 to 5 atoms): 29 to 745 s each on 8 vCPUs (AMD EPYC, AMD EPYC 9755).", "relaxations with the treatment undone, on the learned potential PET-MAD-S (1.6): 37 s on 16 vCPUs (AMD EPYC 9755).", "r²SCAN+rVV10 relaxations of the surfaces that products leave behind, in our DFT code, with other functionals' single points, 3 runs (111 to 118 atoms): 2,258 to 10,013 s each on 16 vCPUs (AMD EPYC, Intel Xeon, Intel Xeon 6975P-C).", "HSE06 single points in our DFT code, from r²SCAN+rVV10's states, 3 runs (112 to 120 atoms): 47 to 134 s each on one H100.", "basin hopping on the learned potentials PET-MAD-XS and PET-MAD-S (1.6), 4 runs (120 atoms): 1,680 to 2,228 s each on 16 vCPUs (AMD EPYC, Intel Xeon).", "r²SCAN+rVV10 relaxations of a coverage's candidates in our DFT code, with other functionals' single points, 2 runs (120 atoms): 5,210 to 12,905 s each on 16 vCPUs (Intel Xeon 6975P-C).", "relaxations with a learned potential, and not DFT, 3 runs (120 atoms): 1 to 2 s each on one shared H100."]}